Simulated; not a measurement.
{"series": "Ions by the loss of Et from SnEtₙ, in the gas", "what_changes": "the number of Et ligands, n", "about": "These values are gathered from the members' own records, and the series may have further members that aren't given here. A pair of members is compared in the methods that have both. The methods disagree on it if two put it in opposite orders, each by more than any stated margin, and it's otherwise too close to tell if one is within that margin. Signs are counted likewise. A percentage is null where the mean size is within the margin. Agreement between methods doesn't show that they're right.", "quantities": [{"quantity": "the threshold at 0 K of dissociative attachment, with the electron on what is lost, in eV", "methods_and_checks": ["A threshold is the least energy that an electron has to bring for the parts at rest, with no barrier or resonance calculated, and a negative one means that the step gives out energy. Single points in PySCF, in a triple-zeta basis with diffuse functions (quadruple zeta for CCSD(T)), on ωB97X-D3(BJ) structures, with a shared spin–orbit shift and, unless the value is vertical, zero-point energy. A member may never have been made. Each ion has the lowest form that any start reached. Other isomers weren't searched for, and may lie lower. Thresholds of attachment aren't checked against measurements."], "members": [{"member": "e⁻ + SnEt → Sn + C2H5⁻", "note": "One determinant may give only part of the spin–orbit lowering of the free Sn, so thresholds that produce it may be too high.", "ωB97M-V": 2.28, "PBE0-D3(BJ)": 2.39, "r²SCAN-D4": 2.31, "B2GP-PLYP-D3(BJ)": 2.37, "CCSD(T)": 2.26}, {"member": "e⁻ + SnEt2 → SnEt + C2H5⁻", "ωB97M-V": 2.39, "PBE0-D3(BJ)": 2.46, "r²SCAN-D4": 2.37, "B2GP-PLYP-D3(BJ)": 2.47, "CCSD(T)": 2.42}, {"member": "e⁻ + SnEt3 → SnEt2 + C2H5⁻", "ωB97M-V": 1.77, "PBE0-D3(BJ)": 1.91, "r²SCAN-D4": 1.89, "B2GP-PLYP-D3(BJ)": 1.81, "CCSD(T)": 1.77}, {"member": "e⁻ + SnEt4 → SnEt3 + C2H5⁻", "ωB97M-V": 3.01, "PBE0-D3(BJ)": 3.03, "r²SCAN-D4": 2.87, "B2GP-PLYP-D3(BJ)": 3.07, "CCSD(T)": 3.04}], "agreement": {"margin": 0.05, "all methods": {"on_each_member's_sign": {"agree": 4, "disagree": 0}, "on_each_pair's_order": {"agree": 6, "disagree": 0}}, "PBE0-D3(BJ) against ωB97M-V": {"on_each_member's_sign": {"agree": 4, "disagree": 0}, "on_each_pair's_order": {"agree": 6, "disagree": 0}, "mean_difference": 0.085, "mean_absolute_difference_as_percent_of_the_mean_size": 3.6, "mean_absolute_difference_in_changes_between_members_as_percent_of_their_mean_size": 10.4}, "r²SCAN-D4 against ωB97M-V": {"on_each_member's_sign": {"agree": 4, "disagree": 0}, "on_each_pair's_order": {"agree": 6, "disagree": 0}, "mean_difference": -0.0025, "mean_absolute_difference_as_percent_of_the_mean_size": 3.3, "mean_absolute_difference_in_changes_between_members_as_percent_of_their_mean_size": 21.7}, "B2GP-PLYP-D3(BJ) against ωB97M-V": {"on_each_member's_sign": {"agree": 4, "disagree": 0}, "on_each_pair's_order": {"agree": 6, "disagree": 0}, "mean_difference": 0.0675, "mean_absolute_difference_as_percent_of_the_mean_size": 2.9, "mean_absolute_difference_in_changes_between_members_as_percent_of_their_mean_size": 4.4}, "CCSD(T) against ωB97M-V": {"on_each_member's_sign": {"agree": 4, "disagree": 0}, "on_each_pair's_order": {"agree": 6, "disagree": 0}, "mean_difference": 0.01, "mean_absolute_difference_as_percent_of_the_mean_size": 0.8, "mean_absolute_difference_in_changes_between_members_as_percent_of_their_mean_size": 4.7}}}, {"quantity": "the threshold at 0 K of dissociative ionisation, in eV", "methods_and_checks": ["A threshold is the least energy that an electron has to bring for the parts at rest, with no barrier or resonance calculated, and a negative one means that the step gives out energy. Single points in PySCF, in a triple-zeta basis with diffuse functions (quadruple zeta for CCSD(T)), on ωB97X-D3(BJ) structures, with a shared spin–orbit shift and, unless the value is vertical, zero-point energy. A member may never have been made. Each ion has the lowest form that any start reached. Other isomers weren't searched for, and may lie lower. The check that follows covers only the members that are marked as within it. On 16 measured thresholds of dissociative ionisation (of halomethanes, three hydrides and three carbonyls), ωB97M-V is off by a mean of 0.25 eV (2.1%), which passes the limit of 3% that was set beforehand, as do its trends."], "members": [{"member": "e⁻ + SnEt → Sn⁺ + C2H5 + 2 e⁻", "ωB97M-V": 9.08, "PBE0-D3(BJ)": 9.15, "r²SCAN-D4": 9.13, "B2GP-PLYP-D3(BJ)": 9.09, "CCSD(T)": 9.17}, {"member": "e⁻ + SnEt2 → SnEt⁺ + C2H5 + 2 e⁻", "ωB97M-V": 8.81, "PBE0-D3(BJ)": 8.78, "r²SCAN-D4": 8.72, "B2GP-PLYP-D3(BJ)": 8.78, "CCSD(T)": 8.9}, {"member": "e⁻ + SnEt3 → SnEt2⁺ + C2H5 + 2 e⁻", "ωB97M-V": 8.9, "PBE0-D3(BJ)": 8.77, "r²SCAN-D4": 8.67, "B2GP-PLYP-D3(BJ)": 8.82, "CCSD(T)": 9.02}, {"member": "e⁻ + SnEt4 → SnEt3⁺ + C2H5 + 2 e⁻", "ωB97M-V": 8.88, "PBE0-D3(BJ)": 8.72, "r²SCAN-D4": 8.61, "B2GP-PLYP-D3(BJ)": 8.81, "CCSD(T)": 8.98}], "agreement": {"margin": 0.05, "all methods": {"on_each_member's_sign": {"agree": 4, "disagree": 0}, "on_each_pair's_order": {"agree": 3, "disagree": 1, "too_close_to_tell": 2}}, "PBE0-D3(BJ) against ωB97M-V": {"on_each_member's_sign": {"agree": 4, "disagree": 0}, "on_each_pair's_order": {"agree": 3, "disagree": 1, "too_close_to_tell": 2}, "mean_difference": -0.0625, "mean_absolute_difference_as_percent_of_the_mean_size": 1.1, "mean_absolute_difference_in_changes_between_members_as_percent_of_their_mean_size": 95.2}, "r²SCAN-D4 against ωB97M-V": {"on_each_member's_sign": {"agree": 4, "disagree": 0}, "on_each_pair's_order": {"agree": 3, "disagree": 1, "too_close_to_tell": 2}, "mean_difference": -0.135, "mean_absolute_difference_as_percent_of_the_mean_size": 1.8, "mean_absolute_difference_in_changes_between_members_as_percent_of_their_mean_size": 132.5}, "B2GP-PLYP-D3(BJ) against ωB97M-V": {"on_each_member's_sign": {"agree": 4, "disagree": 0}, "on_each_pair's_order": {"agree": 3, "disagree": 0, "too_close_to_tell": 3}, "mean_difference": -0.0425, "mean_absolute_difference_as_percent_of_the_mean_size": 0.5, "mean_absolute_difference_in_changes_between_members_as_percent_of_their_mean_size": 37.3}, "CCSD(T) against ωB97M-V": {"on_each_member's_sign": {"agree": 4, "disagree": 0}, "on_each_pair's_order": {"agree": 5, "disagree": 0, "too_close_to_tell": 1}, "mean_difference": 0.1, "mean_absolute_difference_as_percent_of_the_mean_size": 1.1, "mean_absolute_difference_in_changes_between_members_as_percent_of_their_mean_size": 12.0}}}, {"quantity": "the threshold at 0 K of dissociative attachment, with the electron on what remains, in eV", "methods_and_checks": ["A threshold is the least energy that an electron has to bring for the parts at rest, with no barrier or resonance calculated, and a negative one means that the step gives out energy. Single points in PySCF, in a triple-zeta basis with diffuse functions (quadruple zeta for CCSD(T)), on ωB97X-D3(BJ) structures, with a shared spin–orbit shift and, unless the value is vertical, zero-point energy. A member may never have been made. Each ion has the lowest form that any start reached. Other isomers weren't searched for, and may lie lower. Thresholds of attachment aren't checked against measurements."], "members": [{"member": "e⁻ + SnEt → Sn⁻ + C2H5", "ωB97M-V": 0.93, "PBE0-D3(BJ)": 0.75, "r²SCAN-D4": 0.52, "B2GP-PLYP-D3(BJ)": 0.91, "CCSD(T)": 0.8}, {"member": "e⁻ + SnEt2 → SnEt⁻ + C2H5", "ωB97M-V": 1.28, "PBE0-D3(BJ)": 1.09, "r²SCAN-D4": 0.83, "B2GP-PLYP-D3(BJ)": 1.24, "CCSD(T)": 1.22}, {"member": "e⁻ + SnEt3 → SnEt2⁻ + C2H5", "ωB97M-V": 0.73, "PBE0-D3(BJ)": 0.66, "r²SCAN-D4": 0.48, "B2GP-PLYP-D3(BJ)": 0.67, "CCSD(T)": 0.69}, {"member": "e⁻ + SnEt4 → SnEt3⁻ + C2H5", "ωB97M-V": 1.15, "PBE0-D3(BJ)": 1.13, "r²SCAN-D4": 0.87, "B2GP-PLYP-D3(BJ)": 1.13, "CCSD(T)": 1.14}], "agreement": {"margin": 0.05, "all methods": {"on_each_member's_sign": {"agree": 4, "disagree": 0}, "on_each_pair's_order": {"agree": 4, "disagree": 0, "too_close_to_tell": 2}}, "PBE0-D3(BJ) against ωB97M-V": {"on_each_member's_sign": {"agree": 4, "disagree": 0}, "on_each_pair's_order": {"agree": 5, "disagree": 0, "too_close_to_tell": 1}, "mean_difference": -0.115, "mean_absolute_difference_as_percent_of_the_mean_size": 11.2, "mean_absolute_difference_in_changes_between_members_as_percent_of_their_mean_size": 33.2}, "r²SCAN-D4 against ωB97M-V": {"on_each_member's_sign": {"agree": 4, "disagree": 0}, "on_each_pair's_order": {"agree": 4, "disagree": 0, "too_close_to_tell": 2}, "mean_difference": -0.348, "mean_absolute_difference_as_percent_of_the_mean_size": 34.0, "mean_absolute_difference_in_changes_between_members_as_percent_of_their_mean_size": 39.0}, "B2GP-PLYP-D3(BJ) against ωB97M-V": {"on_each_member's_sign": {"agree": 4, "disagree": 0}, "on_each_pair's_order": {"agree": 6, "disagree": 0}, "mean_difference": -0.035, "mean_absolute_difference_as_percent_of_the_mean_size": 3.4, "mean_absolute_difference_in_changes_between_members_as_percent_of_their_mean_size": 7.5}, "CCSD(T) against ωB97M-V": {"on_each_member's_sign": {"agree": 4, "disagree": 0}, "on_each_pair's_order": {"agree": 6, "disagree": 0}, "mean_difference": -0.06, "mean_absolute_difference_as_percent_of_the_mean_size": 5.9, "mean_absolute_difference_in_changes_between_members_as_percent_of_their_mean_size": 20.3}}}]}